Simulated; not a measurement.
{"formula": "Pb4HgSe5", "space_group": "I4/mmm", "property": "Bader charges", "method": {"name": "r²SCAN+rVV10, with Bader's analysis of the density", "program": "our DFT code", "known_error": "In our tests on over 100 crystals, our DFT code's and VASP's mean charges of an element differed by 0.01 e in the median, and by about 0.3 e at most, in perchlorates, where our DFT code's match a calculation with all the electrons."}, "notes": ["Sites are numbered by element in the order of the structure's list, and are given only where an element's atoms differ by 0.05 e or more.", "A Bader charge is not an oxidation state: in a salt it's usually smaller, and in an alloy it also counts how the atoms share the space.", "Our own script averages the atoms' charges, and gives any maximum of the density on a bond between two like atoms of a non-metal or metalloid to those atoms.", "Electrons between the atoms, as in an electride, count as an atom's unless the density has a maximum there.", "The values leave out spin–orbit coupling."], "structure": {"cell": {"a": 4.316, "c": 30.023}, "sites": [["Pb", "4e", 0, 0, 0.1993], ["Pb", "4e", 0, 0, 0.4038], ["Hg", "2a", 0, 0, 0], ["Se", "2b", 0, 0, 0.5], ["Se", "4e", 0, 0, 0.0929], ["Se", "4e", 0, 0, 0.2988]], "relaxed_in": "r²SCAN+rVV10", "starting_structure": "a calculated one from the Alexandria database"}, "values": {"mean_charges_e": {"Pb": 0.94, "Hg": 0.49, "Se": -0.85}, "charges_of_unlike_sites_e": {"Se1": -0.72, "Se2": -0.83, "Se3": -0.94}, "mean_basin_volumes_Å3": {"Pb": 25.5, "Hg": 23.8, "Se": 30.8}}, "ground_state": {"method": "r²SCAN+rVV10", "program": "our DFT code", "energy_above_hull_meV_per_atom": 44, "magnetic_order": "none"}, "run_times": {"this_property": ["Our DFT code, r²SCAN+rVV10 single point with Bader charges (10 atoms, 324 k-points): 64 s on 4 vCPUs (Intel Xeon)."]}}